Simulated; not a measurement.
{"formula": "C7H8Br2Pd", "space_group": "Pnma", "property": "band gap", "method": {"name": "HSE06, without phonons or spin–orbit coupling, but for the values that name the coupling", "program": "dft", "known_error": ""}, "notes": ["Coordinates of k are in the reciprocal axes of the conventional cell."], "values": {"band_gap_eV": 3.11, "gap_type": "indirect", "valence_top_at": "zone-boundary point k = (0, 0.5, 0)", "conduction_bottom_at": "Γ", "least_direct_gap_eV": 3.16, "least_direct_gap_at": "zone-boundary point k = (0, 0.5, 0)", "band_gap_with_spin_orbit_eV": 3.07}, "structure": {"cell": {"a": 12.661, "b": 7.295, "c": 8.892}, "sites": [["Pd", "4c", 0.0672, 0.25, 0.0858], ["C", "4c", 0.1035, 0.25, 0.4873], ["C", "8d", 0.0102, 0.6545, 0.7104], ["C", "8d", 0.0917, 0.0952, 0.3703], ["C", "8d", 0.1758, 0.1547, 0.2559], ["H", "4c", 0.0416, 0.25, 0.5731], ["H", "4c", 0.1812, 0.25, 0.5406], ["H", "8d", 0.0731, 0.5629, 0.7451], ["H", "8d", 0.0965, 0.5466, 0.4062], ["H", "8d", 0.232, 0.0631, 0.2038], ["Br", "4c", 0.1946, 0.25, 0.8789], ["Br", "4c", 0.4128, 0.25, 0.5815]], "relaxed_in": "r²SCAN+rVV10", "starting_structure": "a measured one from the Crystallography Open Database"}, "ground_state": {"method": "r²SCAN+rVV10", "program": "dft", "energy_above_hull_meV_per_atom": 177, "band_gap_eV": 2.14, "magnetic_order": "none"}, "notes_on_the_results": {"notes": ["The gap with spin–orbit coupling is HSE06's, less the 0.04 eV that the coupling takes from the gap in r²SCAN on this structure."]}, "run_times": {"this_property": ["HSE06 single point with band energies (72 atoms, 12 k-points, bands at 8 k-points): 64 s on 32 vCPUs (Intel Xeon).", "r²SCAN single point, 2 runs (72 atoms): 16 s (18 k-points) and 25 s (48 k-points) on 16 vCPUs (Intel Xeon).", "r²SCAN single point with band energies, 4 runs (72 atoms, 18 k-points): from 16 s (bands at 6 k-points) to 43 s (bands at 28 k-points) on 16 vCPUs (Intel Xeon), summing to 2.0 min.", "r²SCAN+SOC single point with band energies (72 atoms, 18 k-points, with a search for the band edges over many further k-points): 73 s on 16 vCPUs (Intel Xeon).", "Together these used 96 vCPU-minutes.", "Of these, the runs added for a study of the band edges with spin–orbit coupling (methods run: r²SCAN, r²SCAN+SOC) used 62 vCPU-minutes.", "A calculation may also rest on runs that weren't added for it."]}}